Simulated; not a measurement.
{"formula": "Ir2Pt", "space_group": "Immm", "property": "Mössbauer parameters", "of": {"nucleus": "193Ir"}, "method": {"name": "r²SCAN", "program": "dft", "known_error": "These runs use's own PAW data, which differ from the ground state's."}, "notes": ["Spin–orbit coupling is left out, which can move the gradients at and beside Ir and Pt. In our tests it moved some heavy elements' by next to nothing, and Bi's in Bi₂Se₃ by over half."], "structure": {"cell": {"a": 2.753, "b": 3.861, "c": 8.214}, "sites": [["Ir", "4i", 0, 0, 0.3303], ["Pt", "2a", 0, 0, 0]], "relaxed_in": "r²SCAN", "starting_structure": "a calculated one from the Alexandria database"}, "values": {"sites": {"Ir": {"isomer_shift_mm_per_s": -0.26, "quadrupole_splitting_mm_per_s": -0.4, "Vzz_1e21_V_per_m2": -2.6, "asymmetry": 0.03, "Vzz_axis": "along a (towards a neighbouring Ir)"}}}, "ground_state": {"method": "r²SCAN", "program": "dft", "energy_above_hull_meV_per_atom": 74, "magnetic_order": "none"}, "notes_on_the_results": {"notes": ["The parameters are for atoms at rest. Velocities are for the γ ray of 73 keV. The splitting has the sign of eQVzz, for the ground level's tabulated quadrupole moment Q of +751 mb (Stone, IAEA, INDC(NDS)-0833, 2021).", "By Löwdin's projections in the DFT code, Ir's d orbitals hold 7.88 electrons, and dxy + dx²−y² − (dxz + dyz)/2 − dz² is −0.02, with z along the axis of Vzz. These counts move charge from anions to cations, so they compare only between sites with like neighbours, and to about 0.03 electron. A positive imbalance makes Vzz more positive, but uneven p orbitals, which aren't counted, often outweigh it.", "The isomer shift is against Ir metal, from the density at the nucleus by a straight line that is fitted to the measured shifts of 7 sites. So few sites make the known error itself unsure, and five of them are complex ions, which we calculated in salts of our own choice."]}, "run_times": {"this_property": ["r²SCAN single point with electric field gradients (3 atoms, 24,000 k-points): 84 s on 4 vCPUs (Intel Xeon).", "r²SCAN single point with electric field gradients on a coarser k-mesh as a check (3 atoms, 9,000 k-points): 69 s on 4 vCPUs (Intel Xeon).", "r²SCAN single point (3 atoms, 4,608 k-points): 39 s on 4 vCPUs (Intel Xeon).", "Together these used 13 vCPU-minutes."]}}